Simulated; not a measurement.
{"formula": "Li8Pr7Ge10", "space_group": "Cmmm", "property": "plasma frequency and Fermi velocity", "method": {"name": "r²SCAN", "program": "Our DFT code and BoltzTraP2 26.3.1", "known_error": "In our tests on 28 metals, its plasma frequencies missed the measured ones by 13% in the median and were mostly too high, most of all in the magnets Fe and FeSn, at 1.7 and 2.6 times the measured."}, "notes": ["BoltzTraP2 interpolated the bands from 1302 irreducible k-points. The sums over the Fermi surface are at 300 K, without spin–orbit coupling. The plasma frequency is Drude's, unscreened. All electrons are taken to have one mean free path λ, which isn't calculated. Correlations that make electrons heavier are left out.", "The remaining notes are on the crystal's structure and ground state.", "Pr is calculated as trivalent, with its 4f electrons held in the core, so their moment and levels are left out. Its PAW file is pslibrary's, regenerated with an added f projector that was set by agreement with VASP."], "values": {"plasma_frequency_eV": 1.85, "rms_fermi_velocity_1e5_m_per_s": 4.28, "resistivity_times_mean_free_path_1e-16_ohm_m2": 65.6, "lowest_plasma_frequency_eV": 1.11, "highest_plasma_frequency_eV": 2.44, "resistivity_times_mean_free_path_along_best_axis_1e-16_ohm_m2": 40.6, "resistivity_times_mean_free_path_along_worst_axis_1e-16_ohm_m2": 160}, "structure": {"cell": {"a": 6.934, "b": 33.706, "c": 4.463}, "sites": [["Li", "8p", 0.188, 0.3566, 0], ["Li", "8q", 0.1901, 0.0752, 0.5], ["Pr", "2a", 0, 0, 0], ["Pr", "4i", 0, 0.4421, 0], ["Pr", "4j", 0, 0.1606, 0.5], ["Pr", "4j", 0, 0.2795, 0.5], ["Ge", "4h", 0.3172, 0, 0.5], ["Ge", "4i", 0, 0.0938, 0], ["Ge", "4j", 0, 0.3732, 0.5], ["Ge", "8p", 0.181, 0.2158, 0]], "relaxed_in": "r²SCAN", "starting_structure": "a measured one from the Crystallography Open Database"}, "ground_state": {"method": "r²SCAN", "program": "our DFT code", "energy_above_hull_meV_per_atom": 0, "magnetic_order_without_4f_moments": "none"}, "notes_on_the_results": {"notes": ["The plasma frequency is 2.44 eV along c, 1.77 along a and 1.11 along b, with a root mean square of 1.85. On their own k-mesh, these sums have 0.15 states per eV and atom at the Fermi level.", "The resistivity times λ is 40.6 × 10⁻¹⁶ Ω m² along c, 67.5 along a and 160 along b, with a harmonic mean of 65.6."]}, "run_times": {"this_property": ["Our DFT code, r²SCAN single point with band energies, 9 runs (25 atoms, 96 k-points): from 18 s (bands at 36 k-points) to 3.1 min (bands at 1,302 k-points) on 16 vCPUs (AMD EPYC), summing to 11 min.", "BoltzTraP2, band interpolation and Boltzmann transport, 5 runs (25 atoms, 9 bands): from 2 s (36 irreducible k-points) to 11 s (1,302 irreducible k-points) on 4 vCPUs (AMD EPYC), summing to 22 s.", "Together these used 2.9 vCPU-hours."]}}